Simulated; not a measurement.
{"formula": "CsAgCl2", "space_group": "P4/nmm", "property": "electronic permittivity and Born charges", "method": {"name": "HSE06 perturbation theory, with the ions held, on the structure from r²SCAN+rVV10", "program": "dft", "known_error": "In our tests of HSE06 on 19 crystals without moments, the electronic permittivity was typically 2% from the measured one, and at worst 35% too low."}, "notes": ["The indices and the reflectance, at normal incidence, hold well below the gap and above the vibrations, and the polarisability is by Clausius and Mossotti's relation. A single permittivity is a mean over directions, and the single index and the reflectance follow from the mean electronic permittivity. The principal indices are listed lowest first, and the birefringence is their spread.", "Tensors have x along a and y in the plane of a and b, and a Born tensor is that of the atom at its site's listed position, with a row for each direction of the field. An element's sites are numbered in the structure's order.", "The structure's stability wasn't tested in HSE06.", "The remaining notes are on the crystal's structure and ground state.", "r²SCAN+rVV10 puts Cu's and Ag's filled d levels too high, so such a compound's gap is typically 1 to 2 eV too narrow, and can close."], "structure": {"origin_choice": 2, "cell": {"a": 5.001, "c": 9.742}, "sites": [["Cs", "2c", 0.25, 0.25, 0.2917], ["Ag", "2c", 0.25, 0.25, 0.8976], ["Cl", "2a", 0.75, 0.25, 0], ["Cl", "2c", 0.25, 0.25, 0.6408]], "relaxed_in": "r²SCAN+rVV10", "starting_structure": "a calculated one from the Materials Project"}, "values": {"electronic_permittivity": 2.96, "refractive_index": 1.72, "principal_refractive_indices": [1.707, 1.727, 1.727], "birefringence": 0.02, "reflectance_below_the_gap": 0.07, "electronic_polarisability_Å3_per_formula_unit": 11.5, "electronic_permittivity_tensor": [[2.98, 0, 0], [0, 2.98, 0], [0, 0, 2.91]], "born_charges_e": [{"site": "Cs", "mean": 1.33, "tensor": [[1.29, 0, 0], [0, 1.29, 0], [0, 0, 1.4]]}, {"site": "Ag", "mean": 1.19, "tensor": [[1.26, 0, 0], [0, 1.26, 0], [0, 0, 1.04]]}, {"site": "Cl1", "mean": -1.31, "tensor": [[-1.5, 0, 0], [0, -1.5, 0], [0, 0, -0.92]]}, {"site": "Cl2", "mean": -1.21, "tensor": [[-1.05, 0, 0], [0, -1.05, 0], [0, 0, -1.52]]}]}, "ground_state": {"method": "r²SCAN+rVV10", "program": "dft", "energy_above_hull_meV_per_atom": 0, "magnetic_order": "none"}, "run_times": {"this_property": ["HSE06 single point (8 atoms, 18 k-points): 5 s on 16 vCPUs (AMD EPYC).", "HSE06 DFPT permittivity and Born charges with their ground state (8 atoms, 18 k-points, further k-points of its own for the field's response): 27 s on 16 vCPUs (AMD EPYC).", "Together these used 8.5 vCPU-minutes."]}}